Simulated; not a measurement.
{"formula": "PtAuZn2", "space_group": "Cmmm", "property": "orbital make-up of the electronic states", "method": {"name": "r²SCAN, with Löwdin's projections of the states", "program": "our DFT code", "known_error": "In our tests on 61 crystals, our DFT code and VASP agreed within 0.05 eV on a centre and 1 point on a share nine times in ten, but another choice of orbitals often changes a share by 10 to 60% of itself, and typically moves a centre by 0.1 eV, or by 0.3 for an early metal's d and 0.7 for a metal's p."}, "notes": ["Our DFT code projects the states on free atoms' orbitals, made orthogonal by Löwdin's method, and our own script averages over energy, so counts and shares are approximate.", "A shell's centre is the mean energy of the middle 80% of its filled states, over all its element's atoms, and its marks are the means around their 10% and 90% points. Its count includes its share of the bonds, so a formally empty shell has one too.", "In our tests against measurement (in arXiv:1505.05245 and arXiv:2007.11150), r²SCAN put the d states of Zn and Cd 1.6 to 3.2 eV too high.", "Energies are from the Fermi level, and states are counted down to −12 eV, or −17 for Zn 3d. A shell may have gaps between its marks, so its centre is a mean and needn't be a level. Weight in a distant band can pull a mark far out, and the centre too.", "Densities of states are of both spins, and are converged to about 5%, except beside narrow peaks and in dips. Those at the Fermi level are averaged over about 0.1 eV, so beside a steep edge they take in its tail.", "These states are calculated without spin–orbit coupling, which would split Au 5d and Pt 5d."], "caution": "Some of these results are doubtful; see the notes after them.", "values": {"filled_shells": {"Pt 5d": {"electrons_per_atom": 9.3, "centre_eV": -3.62, "lower_mark_eV": -6.4, "upper_mark_eV": -2.1}, "Au 5d": {"electrons_per_atom": 9.7, "centre_eV": -5.49, "lower_mark_eV": -7.6, "upper_mark_eV": -3.4}, "Zn 3d": {"electrons_per_atom": 10.0, "centre_eV": -7.86, "lower_mark_eV": -8.4, "upper_mark_eV": -6.8}}, "states_at_the_fermi_level_per_eV_per_atom": 0.26, "mean_states_per_eV_per_atom_in_ranges_from_the_fermi_level": {"−1.5 to 0 eV": 0.23, "−0.3 to 0 eV": 0.24, "0 to 0.3 eV": 0.31, "0 to 1.5 eV": 0.29}, "shares_at_the_fermi_level_percent": {"Pt 5d": 25, "Au 5d": 6, "Zn 3d": 1, "the rest": 68}, "states_at_the_fermi_level_per_eV_per_atom_of_its_element": {"Pt 5d": 0.26, "Au 5d": 0.065, "Zn 3d": 0.005}}, "structure": {"cell": {"a": 5.618, "b": 7.303, "c": 2.893}, "sites": [["Pt", "2a", 0, 0, 0], ["Au", "2b", 0.5, 0, 0], ["Zn", "4f", 0.25, 0.25, 0.5]], "relaxed_in": "r²SCAN", "starting_structure": "a calculated one from the Alexandria database"}, "ground_state": {"method": "r²SCAN", "program": "our DFT code", "energy_above_hull_meV_per_atom": 24, "magnetic_order": "none"}, "notes_on_the_results": {"notes": ["Within 1.5 eV of the Fermi level the density of states, per eV and atom and averaged over about 0.1 eV, is highest (0.35) at +0.25 eV. Within 1.5 eV of the Fermi level it is lowest (0.21) at −0.55 eV.", "The rest of the states lies in shells that aren't named, such as most elements' outer s, or in no orbital, as between the atoms. At the Fermi level it is so large that the named shells are a poor description. Most metals' empty p shells aren't projected on, so their neighbours' counts and shares take in part of that weight.", "The remaining notes are on the crystal's structure and ground state.", "Another structure of this formula, one from Alexandria in space group P4/mmm, lies 9 meV per atom below the crystal."]}, "run_times": {"this_property": ["Our DFT code, r²SCAN single point with density of states (4 atoms, 768 k-points, 5,175-point k-mesh for the density of states): 65 s on 4 vCPUs (Intel Xeon)."]}}